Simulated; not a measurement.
{"formula": "Zn2SnSe4", "space_group": "I-4", "property": "point defect", "of": {"defect": "Sn on Zn's site", "site": ["Zn", "2c", 0, 0.5, 0.25]}, "method": {"name": "HSE06 supercell at one k-point, with the atoms held where r²SCAN+rVV10 left them after a search in PBEsol, and corrected for its size", "program": "VASP 6.6.1, with our DFT code for the band gap and the permittivities, and pydefect 0.10.1 for the correction"}, "notes": ["Charges from +2 to 0 were calculated, in a supercell of 56 atoms whose images lie 11.2 Å apart. There, at one mean-value k-point, away from Γ, VASP relaxed eleven defect structures with PBEsol, and then, with r²SCAN+rVV10, the best at each charge that the defect held. A relaxation stops, often at its first step in the second functional, once it is predicted to gain under 4 meV more in the first or 8 meV in the second, and that gain is counted. One that runs out of steps may have up to 50 meV left. The size correction (after Kumagai and Oba) uses a static permittivity of 10.3 to 10.5 by axis. Of two sites it is on the one that is lowest at a charge of +2, by 0.08 eV in PBEsol. Its other charges were started only there, and on another site its levels may differ.", "Only the nearest neighbours are listed, so longer bonds may be left out.", "The remaining notes are on the crystal's structure and ground state.", "The gap in r²SCAN+rVV10 is typically 20 to 30% too narrow, by our tests.", "With spin–orbit coupling a gap in r²SCAN+rVV10 is usually too narrow, so it needn't be nearer the real one than the gap without."], "caution": "Some of these results are doubtful; see the notes after them.", "values": {"host_band_gap_eV": 1.77, "stable_charges": [2, 1, 0], "further_charges_may_be_stable": true, "transition_levels": [{"charges": "+2/+1", "above_valence_band_eV": 1.21, "below_conduction_band_eV": 0.56}, {"charges": "+1/0", "above_valence_band_eV": 1.3, "below_conduction_band_eV": 0.47}]}, "structure": {"cell": {"a": 5.586, "c": 11.244}, "sites": [["Zn", "2a", 0, 0, 0], ["Zn", "2c", 0, 0.5, 0.25], ["Sn", "2b", 0, 0, 0.5], ["Se", "8g", 0.2277, 0.2586, 0.8634]], "relaxed_in": "r²SCAN+rVV10", "starting_structure": "a calculated one from the Alexandria database"}, "ground_state": {"method": "r²SCAN+rVV10", "program": "our DFT code", "energy_above_hull_meV_per_atom": 27, "magnetic_order": "none"}, "notes_on_the_results": {"notes": ["VASP then ran HSE06 on four of the defect's structures and on the perfect cell, with the atoms held. Those are the states that were stable in r²SCAN or might become so, and the hybrid hasn't tested any other charge. The valence-band top is the perfect cell's highest level, moved by r²SCAN's step from its k-point to the true top, and the gap of 1.8 eV is HSE06's by our DFT code. These values leave out spin–orbit coupling, which narrows the ground state's gap by 0.11 eV.", "As the Fermi level rises through the gap, the defect's charge goes from +2 to +1, then 0. (+2/+1) lies 1.21 eV above the valence-band top and 0.56 eV below the conduction-band bottom. (+1/0) lies 1.30 eV above the valence-band top and 0.47 eV below the conduction-band bottom. No negative state was found to be stable in the gap.", "Counting from the valence-band top, the study from r²SCAN+rVV10's energies, in the same gap, has (+2/+1) at 1.00 eV; (+1/0) unsettled at 1.32 eV. That study's energy at a charge of +1 isn't plain r²SCAN's, whose self-interaction tends to spread a carrier. The trapped electron's energy is taken from its orbital, as calculated in the same structure without that carrier. Not all of that study's levels are settled.", "At a charge of +2, it has 4 Se at 2.56 Å, where Zn had 4 Se at 2.45 Å. At a charge of +1, with one unpaired electron and 88% of the atoms' spin on one Sn and four Se, it has 4 Se at 2.71 Å, where Zn had 4 Se at 2.45 Å. At a charge of 0, it has 4 Se at 2.77 to 2.84 Å, where Zn had 4 Se at 2.45 Å, and lies 0.5 Å off the site.", "With self-interaction taken out, the study in r²SCAN traps an electron 0.77 eV from the conduction-band bottom, at a charge of +1. Methods can differ by half an eV or more on such a carrier, even on one structure.", "No run was made at a negative charge, since the search stops where PBEsol shows no level of the defect's own for more electrons, so such a state isn't ruled out.", "The charge +1 is stable by only 0.05 eV, which is within this method's error, so it may not be stable at all.", "Another form of this crystal is 2 meV per atom lower, so this one may be unstable to a distortion that this supercell can't hold."], "on_the_method": {"known_error": "This sort of defect wasn't checked systematically, but donors' levels deeper than 0.1 eV were 0.3 eV from measured ones on average, and anion vacancies' 0.5 eV."}}, "run_times": {"this_property": ["Our DFT code, r²SCAN single point, 2 runs (7 atoms): 6 s (4×4×4 k-mesh) and 11 s (245 k-points) on 4 vCPUs (AMD EPYC).", "Our DFT code, r²SCAN single point with band energies, 3 runs (7 atoms): from 7 s (4×4×4 k-mesh, bands at 3 k-points) to 11 s (4×4×4 k-mesh, bands at 49 k-points) on 4 vCPUs (AMD EPYC), summing to 26 s.", "Our DFT code, HSE06 single point with band energies (7 atoms, 5×5×5 k-mesh, bands at 2 k-points): 86 s on 16 vCPUs (AMD EPYC).", "Our DFT code, r²SCAN DFPT Γ-point phonons, permittivity and Born charges with their ground state (7 atoms, 128 k-points, further k-points of its own for the field's response): 49 s on 16 vCPUs (AMD EPYC).", "pydefect, finite-size charge corrections, 19 runs: 2 to 4 s each on 4 vCPUs (AMD EPYC), summing to 47 s.", "Its runs, timed or not, include those on the perfect crystal, and the semilocal search for the defect's structures."]}}